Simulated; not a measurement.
{"formula": "HfO2", "space_group": "P2_1/c", "property": "a dopant's or impurity's charge states, levels and formation energy", "of": {"defect": "Ca on Hf's site"}, "series": ["Guests on Hf's site in HfO2 (P2_1/c)", "Ca on Hf's site in different crystals"], "results": {"r²SCAN": {"method": {"name": "r²SCAN supercell at one k-point, searched from several starting structures in PBEsol, corrected for its size, and set against HSE06's band edges, with the energies of the states that are stable or nearly so from a larger supercell of 144 atoms", "program": "VASP 6.6.1 for the supercells and the alignment of the band edges, and our DFT code for the host's permittivities, gap in HSE06 and competing phases, with our own scripts for the search, the relaxations and the size correction", "known_error": "As it's run here, against 16 measured levels of s and p elements on a site (12 in Si or Ge), this method was 0.09 eV off on average, or 7% of the gap (34% at worst), where guessing mid-gap is 31% off. That passed our mark. It gave no value for 2 more. The tests of the method as it's run here weren't blind: the calculation, and our rules for which values count, were refined after results on those cases had been seen, though nothing was fitted to them. Localised holes have come out as much as 0.8 eV too deep, which for Zn in Ga₂O₃ was 108% of the measured depth. Formation energies were checked only for 8 interstitial 3d metals in Si, and were 0.43 eV (16%) from measured ones on average, and mostly too low.", "formation_energies": "They are VASP's, all lowered by 0.15 eV, which is our DFT code's difference from it on single points at a charge of −2, each with its own elements. That is because VASP's PAW files here are lighter."}, "values": {"host_band_gap_in_HSE06_eV": 5.68, "stable_charges": [0, -1, -2], "further_charges_may_be_stable": true, "transition_levels": [{"charges": "0/-1", "above_valence_band_eV": null, "below_conduction_band_eV": null}, {"charges": "-1/-2", "rests_on": "the carrier's orbital in the distorted cell without it, which avoids self-interaction", "above_valence_band_eV": 1.18, "below_conduction_band_eV": 4.5, "kind": "hole localised at the defect"}], "formation_energy_with_fermi_level_at_valence_band_top_eV": {"0": 3.63, "-1": 4.49, "-2": 5.67}, "formation_energy_with_fermi_level_in_mid_gap_eV": -0.02, "growth_for_these_energies": {"favours_the_defect": "most", "chemical_potentials_from_elements_at_0_K_eV": {"Ca": -5.74, "Hf": -9.21}, "in_equilibrium_with": ["O₂ gas at 1000 K and 1 bar", "solid CaHfO₃ from the Materials Project"]}, "unpaired_electrons": {"0": 0, "-1": 1, "-2": 0}, "capture_of_a_carrier": {"charge_before": -1, "captures": "electron", "zero_phonon_line_eV": 4.5, "relaxation_energy_eV": 1.38, "mean_phonon_energy_meV": 61, "huang_rhys_factor": 22.7, "classical_barrier_to_nonradiative_capture_eV": 1.76, "emission_peak_if_radiative_eV": 3.12, "emission_width_at_300_K_eV": 0.75}}, "bader_charges": {"method": "Bader's partition of r²SCAN's density in our DFT code, on VASP's structures and spins, in units of e. They are usually much smaller than formal charges.", "by_the_cell's_charge": {"0": {"guest": 1.57, "atom_that_it_replaces": 2.73, "nearest_neighbours": [{"element": "O", "count": 7, "mean_charge": -1.19, "in_the_perfect_crystal": -1.37}]}, "−2": {"guest": 1.56, "atom_that_it_replaces": 2.73, "nearest_neighbours": [{"element": "O", "count": 7, "mean_charge": -1.36, "in_the_perfect_crystal": -1.37}]}}}, "second_code": {"method": "Our DFT code repeated the stable states in r²SCAN as single points on VASP's structures and spins, with its own PAW files and its own energies of the elements. It then searched each for a lower electronic state, with the spin free and the atoms held. The structures, the band edges, any change in a larger supercell and any hydrogen-like estimate are taken from the first calculation, so those aren't checked. For a localised carrier only the closed shell at its structure was repeated, since its energy is taken from that.", "levels_above_valence_band": {"(−1/−2)": {"VASP_eV": 1.18, "dft_eV": 1.16, "difference_as_percent_of_the_gap": -0.4}}, "formation_energy_from_the_elements_in_mid_gap": {"VASP_eV": 3.61, "dft_eV": 3.46, "difference_as_percent": -4.2}, "search_by_charge": {"0": "It found no state more than 0.05 eV lower.", "−2": "It found no state more than 0.05 eV lower."}}}, "HSE06": {"method": {"name": "HSE06 supercell at one k-point, with the atoms relaxed from where r²SCAN left them after a search in PBEsol, and also from where the other hybrid did, and corrected for its size, with r²SCAN's changes of energy in a larger supercell of 144 atoms", "program": "Our DFT code, after the semilocal runs in VASP 6.6.1, with our own scripts for the search, the relaxations and the size correction", "known_error": "As it's run here, against 18 measured levels of s and p elements on a site (13 in Si or Ge), this method was 0.08 eV off on average, or 9% of the gap (36% at worst), and mostly too high, where guessing mid-gap is 32% off. That passed our mark. The tests of the method as it's run here weren't blind: the calculation, and our rules for which values count, were refined after results on those cases had been seen, though nothing was fitted to them. It usually binds a localised hole less deeply than the study in r²SCAN does."}, "values": {"host_band_gap_eV": 5.72, "stable_charges": [1, 0, -2], "further_charges_may_be_stable": true, "transition_levels": [{"charges": "+1/0", "above_valence_band_eV": 0.79, "below_conduction_band_eV": 4.94}, {"charges": "0/-2", "above_valence_band_eV": 1.22, "below_conduction_band_eV": 4.5}]}}, "DD-RSH-CAM": {"method": {"name": "DD-RSH-CAM supercell at one k-point, with the atoms relaxed from where r²SCAN left them after a search in PBEsol, and also from where the other hybrid did, and corrected for its size, with r²SCAN's changes of energy in a larger supercell of 144 atoms", "program": "Our DFT code, after the semilocal runs in VASP 6.6.1, with our own scripts for the search, the relaxations and the size correction", "known_error": "As it's run here, against 16 measured levels of s and p elements on a site (13 in Si or Ge), this method was 0.10 eV off on average, or 10% of the gap (42% at worst), and mostly too high, where guessing mid-gap is 31% off. That passed our mark. It gave no value for 2 more. The tests of the method as it's run here weren't blind: the calculation, and our rules for which values count, were refined after results on those cases had been seen, though nothing was fitted to them. Localised holes have come out over 1 eV too deep, which for Li in MgO is over 150% of the measured depth."}, "values": {"host_band_gap_eV": 6.84, "stable_charges": [1, 0, -2], "further_charges_may_be_stable": true, "transition_levels": [{"charges": "+1/0", "above_valence_band_eV": 1.54, "below_conduction_band_eV": 5.31}, {"charges": "0/-2", "above_valence_band_eV": 1.95, "below_conduction_band_eV": 4.89}]}}}, "agreement": "The functionals r²SCAN, HSE06 and DD-RSH-CAM agree that this defect can turn negative (an acceptor level), but not on whether it can also turn positive (a donor level): in r²SCAN it is stable at a charge of 0, −1 and −2; in HSE06 and DD-RSH-CAM at +1, 0 and −2. A level counts here however deep it is, and needn't dope the crystal. In r²SCAN a state at a disputed charge isn't counted, so that difference may not be real. Further charges may be stable in each. Of the levels that can be compared, (+1/0) differs most: HSE06 and DD-RSH-CAM put it 14% and 23% of the way up their gaps, and differ by 9% of the gap. Levels that aren't settled in r²SCAN are left out of this comparison, and may differ more. These results aren't independent: the hybrids start from r²SCAN's structures and spins, or from each other's, and try no other charge, and r²SCAN takes HSE06's band edges.", "formation_energy_from_the_elements_in_mid_gap": {"about": "The guest comes from its element at 0 K, and any atom that it replaces returns to its own, so no compound limits their chemical potentials. The Fermi level is in the middle of HSE06's gap, and each method has its own lowest charge there. The elements have r²SCAN's structures and magnetic orders in each method, but for weak moments and moves worth under 0.05 eV, and any change that r²SCAN found in a larger supercell is added in each. Unless it's noted otherwise, the r²SCAN and rev-vdW-DF2 values are VASP's, shifted by our DFT code's difference from it on single points in r²SCAN. The HSE06 value comes from the same code and supercells as its levels, with no dispersion forces. The rev-vdW-DF2 value comes from single points in VASP on r²SCAN's structures and spins, at each charge within 0.5 eV of the lowest in r²SCAN. HSE06's and rev-vdW-DF2's formation energies haven't been checked against measurements. HSE06's value rests on elemental Hf, and a hybrid is poorly suited to a metal with partly filled d bands.", "r²SCAN": {"program": "VASP, shifted towards our DFT code", "charge": -2, "energy_eV": 3.46}, "HSE06": {"program": "our DFT code", "charge": -2, "energy_eV": 3.7, "by_charge_with_fermi_level_at_valence_band_top_eV": {"+1": 6.2, "0": 6.98, "−2": 9.43}}, "rev-vdW-DF2": {"program": "VASP, shifted towards our DFT code", "charge": -2, "energy_eV": 3.07}, "agreement": {"on_the_sign": "they agree", "spread_eV": 0.63, "spread_as_percent_of_the_mean_size": 18}}, "explaining_quantities": {"about": "These are for the first supercell, and the charges that came out stable, except those whose energy is only an estimate. Each functional relaxes from the last one's structure, and stops once it's predicted to gain under 8 meV more (16 in r²SCAN, after its first step), so distances may be a few hundredths of an Å off its own minimum, or still the last one's. One k-point can split bonds that should be equal, by as much as 6% for a soft centre in a narrow gap, and so a splitting of that size doesn't show a real distortion. A guest's move off its site may be false too. Orbitals are Kohn–Sham ones at the supercell's one k-point, which misses the band edges, and count from that functional's own valence-band top with no correction for the cell's charge, so they aren't transition levels. The nearest atoms needn't all be bonded.", "host_band_edges_on_r²SCAN's_structure_with_the_mean_potentials_aligned": {"r²SCAN": {"valence_band_top_eV": 0.0, "conduction_band_bottom_eV": 4.55}, "HSE06": {"valence_band_top_eV": -0.7, "conduction_band_bottom_eV": 4.98}}, "host_static_permittivity_in_r²SCAN_principal_values": [14.6, 18.2, 20.1], "r²SCAN": {"moments_and_shares": "within VASP's atomic spheres", "nearest_atoms_of_the_replaced_atom_Å": {"O": [2.04, 2.05, 2.13, 2.14, 2.16, 2.24, 2.25]}, "by_charge": {"0": {"nearest_atoms_Å": {"O": [2.2, 2.21, 2.25, 2.29, 2.34, 2.34, 2.38]}, "guest_off_its_site_Å": 0.19, "largest_move_of_a_host_atom_Å": 1.1, "the_cell's_moment_μB": 0, "highest_filled_orbital": {"eV": 0.02, "percent_on_the_guest": 1}, "lowest_empty_orbital": {"eV": 3.66, "percent_on_the_guest": 0}}, "-1": {"nearest_atoms_Å": {"O": [2.2, 2.27, 2.3, 2.32, 2.35, 2.35, 2.4]}, "guest_off_its_site_Å": 0.06, "largest_move_of_a_host_atom_Å": 0.35, "percent_of_the_trapped_carrier_on_the_guest": 3}, "-2": {"no_atom_moved_in_this_functional": true, "nearest_atoms_Å": {"O": [2.19, 2.19, 2.27, 2.31, 2.35, 2.35, 2.41]}, "guest_off_its_site_Å": 0.05, "largest_move_of_a_host_atom_Å": 0.17, "the_cell's_moment_μB": 0, "highest_filled_orbital": {"eV": 0.01, "percent_on_the_guest": 0}, "lowest_empty_orbital": {"eV": 4.87, "percent_on_the_guest": 0}}}}, "HSE06": {"moments_and_shares": "Hirshfeld's and Voronoi's, in our DFT code", "nearest_atoms_of_the_replaced_atom_Å": {"O": [2.04, 2.05, 2.13, 2.14, 2.16, 2.24, 2.25]}, "by_charge": {"+2": {"is_settled": false, "nearest_atoms_Å": {"O": [2.16, 2.2, 2.26, 2.3, 2.33, 2.44, 2.59]}, "guest_off_its_site_Å": 0.14, "largest_move_of_a_host_atom_Å": 1.19, "the_cell's_moment_μB": 0, "highest_filled_orbital": {"eV": -0.08, "percent_on_the_guest": 0}, "lowest_empty_orbital": {"eV": 4.66, "percent_on_the_guest": 2}}, "+1": {"nearest_atoms_Å": {"O": [2.16, 2.18, 2.24, 2.3, 2.35, 2.35, 2.44]}, "guest_off_its_site_Å": 0.23, "largest_move_of_a_host_atom_Å": 1.12, "the_cell's_moment_μB": 1, "moment_on_the_guest_μB": 0.02, "highest_filled_orbital": {"eV": -0.09, "percent_on_the_guest": 0}, "lowest_empty_orbital": {"eV": 1.92, "percent_on_the_guest": 2}}, "0": {"nearest_atoms_Å": {"O": [2.19, 2.19, 2.24, 2.28, 2.31, 2.33, 2.37]}, "guest_off_its_site_Å": 0.18, "largest_move_of_a_host_atom_Å": 1.14, "the_cell's_moment_μB": 0, "highest_filled_orbital": {"eV": 0.08, "percent_on_the_guest": 1}, "lowest_empty_orbital": {"eV": 5.56, "percent_on_the_guest": 0}}, "-2": {"nearest_atoms_Å": {"O": [2.19, 2.2, 2.26, 2.31, 2.35, 2.35, 2.4]}, "guest_off_its_site_Å": 0.05, "largest_move_of_a_host_atom_Å": 0.17, "the_cell's_moment_μB": 0, "highest_filled_orbital": {"eV": 0.01, "percent_on_the_guest": 0}, "lowest_empty_orbital": {"eV": 6.04, "percent_on_the_guest": 0}}}}, "DD-RSH-CAM": {"moments_and_shares": "Hirshfeld's and Voronoi's, in our DFT code", "nearest_atoms_of_the_replaced_atom_Å": {"O": [2.05, 2.05, 2.13, 2.14, 2.15, 2.24, 2.25]}, "by_charge": {"+2": {"is_settled": false, "nearest_atoms_Å": {"O": [2.15, 2.18, 2.24, 2.3, 2.35, 2.41, 2.48]}, "guest_off_its_site_Å": 0.23, "largest_move_of_a_host_atom_Å": 1.14, "the_cell's_moment_μB": 0, "highest_filled_orbital": {"eV": -0.12, "percent_on_the_guest": 0}, "lowest_empty_orbital": {"eV": 3.21, "percent_on_the_guest": 0}}, "+1": {"nearest_atoms_Å": {"O": [2.15, 2.18, 2.24, 2.3, 2.35, 2.35, 2.45]}, "guest_off_its_site_Å": 0.25, "largest_move_of_a_host_atom_Å": 1.16, "the_cell's_moment_μB": 1, "moment_on_the_guest_μB": 0.01, "highest_filled_orbital": {"eV": -0.09, "percent_on_the_guest": 0}, "lowest_empty_orbital": {"eV": 3.45, "percent_on_the_guest": 3}}, "0": {"nearest_atoms_Å": {"O": [2.2, 2.2, 2.23, 2.28, 2.31, 2.34, 2.36]}, "guest_off_its_site_Å": 0.18, "largest_move_of_a_host_atom_Å": 1.14, "the_cell's_moment_μB": 0, "highest_filled_orbital": {"eV": 0.07, "percent_on_the_guest": 1}, "lowest_empty_orbital": {"eV": 6.77, "percent_on_the_guest": 1}}, "-2": {"nearest_atoms_Å": {"O": [2.19, 2.2, 2.27, 2.31, 2.35, 2.36, 2.4]}, "guest_off_its_site_Å": 0.05, "largest_move_of_a_host_atom_Å": 0.17, "the_cell's_moment_μB": 0, "highest_filled_orbital": {"eV": 0.0, "percent_on_the_guest": 0}, "lowest_empty_orbital": {"eV": 7.15, "percent_on_the_guest": 0}}}}}, "structure": {"host": {"relaxed_in": "r²SCAN", "relaxed_by": "our DFT code", "cell": {"a": 5.113, "b": 5.182, "c": 5.295, "beta": 99.47}, "sites": [["Hf", "4e", 0.2237, 0.0419, 0.2917], ["O", "4e", 0.052, 0.7423, 0.5215], ["O", "4e", 0.4299, 0.1661, 0.6561]], "starting_structure": "a measured one from the Crystallography Open Database"}, "defect_in_r²SCAN": {"supercell_vectors_Å": [[5.978, -5.182, -5.23], [5.978, 5.182, -5.23], [3.385, 0.0, 10.441]], "the_16_nearest_atoms_from_the_guest_by_charge_Å": {"0": [["O", -0.7, -1.45, -1.51], ["O", 1.98, -0.92, 0.34], ["O", 1.17, 1.88, 0.39], ["O", -1.16, -1.47, 1.32], ["O", 1.09, 1.15, 1.72], ["O", -1.01, 1.28, -1.69], ["O", -1.61, 1.32, 1.14], ["Hf", -2.18, -2.44, -0.39], ["Hf", 2.65, -0.32, 2.16], ["Hf", -2.1, 2.73, -0.37], ["Hf", -1.71, -0.28, -3.01], ["Hf", -2.63, -0.29, 2.26], ["Hf", -0.44, 2.38, 2.6], ["O", -3.4, -0.98, 0.4], ["O", 1.3, -1.64, 2.93], ["Hf", 0.4, 2.38, -2.71]], "-1": [["O", 1.18, 1.7, -0.74], ["O", -0.73, -1.52, -1.51], ["O", 0.77, 0.7, 2.05], ["O", 2.06, -1.03, 0.33], ["O", -1.18, -1.6, 1.24], ["O", -1.68, 1.24, 1.07], ["O", -1.23, 1.16, -1.71], ["Hf", 2.44, -0.32, 2.28], ["Hf", -2.22, -2.54, -0.44], ["Hf", 0.43, 2.21, -2.57], ["Hf", -2.64, -0.38, 2.15], ["Hf", -2.2, 2.6, -0.42], ["Hf", -0.43, 2.19, 2.61], ["Hf", -1.78, -0.38, -3.02], ["O", -3.41, -1.01, 0.26], ["O", 1.28, -1.9, 2.89]], "-2": [["O", 1.87, -1.08, 0.34], ["O", 1.2, 1.67, -0.76], ["O", -0.72, -1.52, -1.52], ["O", 0.8, 0.74, 2.04], ["O", -1.68, 1.24, 1.07], ["O", -1.18, -1.6, 1.25], ["O", -1.22, 1.16, -1.73], ["Hf", 2.45, -0.38, 2.16], ["Hf", -2.22, -2.53, -0.44], ["Hf", 0.45, 2.2, -2.58], ["Hf", -2.18, 2.6, -0.42], ["Hf", -2.63, -0.36, 2.17], ["Hf", -0.43, 2.18, 2.62], ["Hf", -1.78, -0.38, -3.03], ["O", -3.39, -1.0, 0.25], ["O", 1.28, -1.9, 2.9]]}}}, "notes": {"on all the methods": ["Charges from +2 to −2 were calculated, in a supercell of 72 atoms whose images lie 9.5 Å apart. There, at one mean-value k-point, away from Γ, VASP relaxed 96 defect structures with PBEsol, and then, with r²SCAN, the best at each charge that the defect held. A relaxation stops, often at its first step in the second functional, once it is predicted to gain under 4 meV more in the first or 8 meV in the second (16 after its first step), and that gain is counted. One that runs out of steps may have up to 50 meV left. The size correction (after Kumagai and Oba) uses a static permittivity of 15 to 20 by axis. Of the structures in PBEsol, 40 began from random distortions, at charges of +2, +1, 0 and −2, and 36 of these came to no usable end. Where PBEsol left other forms near the best there, the lowest few were relaxed in r²SCAN too. That stage found no clearly lower state that is counted.", "Only the nearest neighbours are listed, so longer bonds may be left out.", "Every value leaves out spin–orbit coupling, which in r²SCAN hardly changes the host's gap.", "The host was relaxed with its symmetry kept. On a coarser k-mesh that both codes took, VASP's gap with the supercell's PAW files differs from our DFT code's in HSE06 by −0.087 eV (−1.5%), and in DD-RSH-CAM by −0.165 eV (−2.4%). The conduction-band bottom is set by our DFT code's gap, so depths below it from VASP's cells would change by as much against VASP's own.", "DD-RSH-CAM's share of exact exchange comes from the electronic permittivity in r²SCAN, and wasn't made self-consistent. Fitted to the screening in the random-phase approximation on r²SCAN's bands, its inverse range is 1.51 Å⁻¹.", "The search can still miss a lower structure. In 91 settled defects of a random sample, twelve further random starting structures at each charge that they held lowered the least energy at some Fermi level by over 0.1 eV in 11, in r²SCAN's first supercell. The median of those falls was 0.4 eV (17% of the gap), and the largest 1.9 eV. Counting unstable charges too, 27 of 424 states fell by over 0.1 eV. This record's values include no such further random structures.", "To scale any error here, 0.1 eV is 1.8% of this crystal's gap in HSE06. The tests and other runs of ours that the methods' notes cite mostly used earlier builds of the programs."], "on r²SCAN": ["Aligned by the mean electrostatic potential, HSE06's valence-band top lies 0.70 eV below r²SCAN's, and its conduction-band bottom 0.43 eV above r²SCAN's, whose gap is 4.55 eV with the supercell's settings. Unless it is said below, a deep level stays put while those edges move, so its depth changes by that edge's shift.", "With r²SCAN, VASP also relaxed the states that are stable or nearly so in a larger supercell, of 144 atoms whose images lie 12.4 Å apart, and corrected them likewise. That changed their energies by +0.05 eV at 0, 0.00 eV at −1 with the hole trapped and −0.03 eV at −2. The results include those changes, while the structures and the relaxation that follows a capture are the first cell's. Any other charge takes the change of the nearest one that was repeated without a trapped carrier. Counting from the valence-band top, the first cell alone gave (0/−1) unsettled at 0.91 eV; (−1/−2) at 1.21 eV.", "The level (0/−1) isn't settled, since if the localised hole comes out too deep, it comes out too near the valence band. The crossing (0/−2) doesn't depend on that, and lies 1.02 eV above the valence-band top. At the level (−1/−2) the hole is localised on a pair of O that were 2.48 Å apart. Its energy is taken from the orbital that it empties, in the distorted cell with that orbital filled, since r²SCAN would spread it out, and moves with the valence-band top from r²SCAN to HSE06.", "At a charge of −2, it has 7 O at 2.19 to 2.41 Å, where Hf had 7 O at 2.04 to 2.25 Å. At a charge of 0, it has 7 O at 2.20 to 2.38 Å, where Hf had 7 O at 2.04 to 2.25 Å, and one O atom has moved 1.1 Å off its site, and two O have formed a bond of 1.51 Å. At a charge of −1 the defect has the localised hole. It is shared by two O, which close from 2.48 to 2.17 Å and hold 54% and 29% of its orbital.", "At a charge of −1 the defect can capture an electron from the conduction-band bottom, which frees 4.50 eV. The atoms then move, by 3.1 amu^½ Å in mass-weighted distance, and give 1.38 eV to phonons, so the emission peaks at 3.12 eV. Of that relaxation, 0.29 eV is the correction for the cell's size, mostly for the ions' polarisation beyond it. The motion and its forces are only those within the cell. By the forces that set off that motion, the phonons' mean energy is 61 meV, and so the Huang–Rhys factor is 23. That makes the band 0.68 eV wide at half its height in the cold, and 0.75 eV at 300 K. The two states' parabolas cross 1.8 eV up, which is the classical barrier to capture without light. Any error in HSE06's gap passes into these energies. Stiff modes rule the phonons' mean energy, so the Huang–Rhys factor is a lower bound. In our tests of an earlier version of this method in GaN, emission peaks were 0.15 to 0.9 eV too low, or 4 to 26% of its gap.", "These further numbers aren't settled. A state at a charge of +1 isn't counted, since this method can't put a further, loosely held hole on the same footing as the trapped first one. If it is counted, then by r²SCAN's own states, at +2, +1, 0 and −2, without the trapped one, (+1/0) lies 0.12 eV above the valence-band top. A carrier in a wide orbital is counted from its band edge there, and moves with it from r²SCAN to HSE06. The energy of so spread a hole depends on the cell. At its one k-point, the perfect crystal's highest filled level lies 0.07 eV below the valence-band top.", "By this method a hole also traps itself in the perfect crystal, by 0.40 eV, so no more than the rest of its depth binds it to the defect.", "These numbers aren't settled, and are only for information. Counted from the valence-band top, the runs put the level (0/−1) at 0.86 eV.", "O₂ is taken as no richer than at 1000 K and 1 bar, and all else is at 0 K. With the Fermi level less than 2.85 eV below the conduction-band bottom its energy is below zero, so it would form until it had pushed the Fermi level back.", "The charge −1 is stable by only 0.16 eV, which is within this method's error, so it may not be stable at all. HSE06 often makes so wide a gap too narrow, by a few tenths of an eV or, in the widest, by over 2 eV, so levels may lie further from one edge or both than is given, and one just inside the true gap may be missed. The edges' error also passes into the formation energies of charged states, and of those with a shallow or localised carrier.", "The chemical potentials rest on energies at 0 K in r²SCAN, by our DFT code, of the elements, the host and any competing phases, each relaxed within its symmetry and searched for lower magnetic states in small cells. Those phases were picked from lists of known and predicted crystals by earlier calculations and learned potentials' estimates, so one may have been missed. Unmeasured cells that seem to be only the host with a little of the guest weren't counted.", "The potentials depend on a compound of which our lists have no measured structure. If it isn't really so stable, the defect would usually cost less.", "Between the charges 0 and −2 this Ca's Bader charge changes by only 0.01 e, so the carriers that make that difference probably lie mostly on the host's atoms.", "This Ca has no valence electron left to give once the defect's charge is −2, so at 0 the further holes are on the host's atoms."], "on HSE06": ["Our DFT code then relaxed the perfect cell and six of the defect's structures in HSE06, on the same lattice. The perfect cell's atoms hardly moved. The valence-band top and the gap of 5.72 eV are HSE06's by our DFT code for the crystal's own cell, whose atoms were relaxed likewise, but on a k-mesh and with its symmetry kept. That widened the gap by 0.04 eV.", "At a charge of +2, some of the holes are in a bond between the host's own O atoms. In HSE06 the lowest such bond that we found in the perfect crystal, calculated likewise, has its own level (+2/0) 0.48 eV above the valence-band top. The defect's state in HSE06 lies 0.17 eV higher than it would with such holes in such bonds far away (by that bond's energy in the first supercell), so they are taken as the host's, and that method counts no charge from +2 up. Whether a charge more positive than +1 is stable isn't known.", "At each structure's end our DFT code searched for a lower electronic state, with the net spin free. The atoms were held in that search, so it can miss a state that is lower only once they have moved. For the states that count it found none more than 0.03 eV lower.", "At a charge of +2 the defect was also relaxed from the structure and spin that it has in DD-RSH-CAM, which gave the state that counts, whose gain on relaxing is from there.", "With r²SCAN, VASP also relaxed the states that are stable or nearly so in a larger supercell, of 144 atoms whose images lie 12.4 Å apart, and corrected them likewise. That changed their energies by +0.05 eV at 0, 0.00 eV at −1 and −0.03 eV at −2. HSE06 wasn't run in that cell, and its energies at those charges are given the same changes. Any other charge takes the change of the nearest one that was repeated without a trapped carrier. Where its own hole is spread and not trapped, that state takes the change of the one without it.", "As the Fermi level rises through the gap, the defect's charge seems to go from +2 to +1, then 0, then −2. (+2/+1) isn't settled, and came out 0.08 eV above the valence-band top and 5.64 eV below the conduction-band bottom. (+1/0) lies 0.79 eV above the valence-band top and 4.94 eV below the conduction-band bottom. (0/−2) lies 1.22 eV above the valence-band top and 4.50 eV below the conduction-band bottom. It takes more than one electron at once (negative U), and there the charge −1 lies 0.38 eV higher.", "Counting from the valence-band top, the study from r²SCAN's energies, in HSE06's gap of 5.68 eV on r²SCAN's structure, has (0/−1) unsettled at 0.86 eV; (−1/−2) at 1.18 eV. That study's energy at a charge of −1 isn't plain r²SCAN's, whose self-interaction tends to spread a carrier. The trapped hole's energy is taken from its orbital, as calculated in the same structure without that carrier.", "At a charge of −2, it has 7 O at 2.19 to 2.40 Å, where Hf had 7 O at 2.04 to 2.24 Å. At a charge of 0, it has 7 O at 2.19 to 2.37 Å, where Hf had 7 O at 2.04 to 2.24 Å, and one O atom has moved 1.1 Å off its site, and two O have formed a bond of 1.44 Å. At a charge of +1, with one unpaired electron and 78% of the atoms' spin on two O, it has 7 O at 2.16 to 2.44 Å, where Hf had 7 O at 2.04 to 2.24 Å, and one O atom has moved 1.1 Å off its site, and two O have formed a bond of 1.32 Å. At a charge of +2, it has 7 O at 2.16 to 2.59 Å, where Hf had 7 O at 2.04 to 2.24 Å, and 2 O atoms have moved 0.9 to 1.2 Å off their sites, and two O have formed a bond of 1.41 Å.", "The defect's own relaxation in HSE06 gained 0.02 eV at +2, 0.24 eV at +1, 0.06 eV at 0, 0.02 eV at −1 and 0.00 eV at −2. With self-interaction taken out, the study in r²SCAN traps a hole 1.18 eV from the valence-band top, at a charge of −1. Methods can differ by half an eV or more on such a carrier, even on one structure.", "The following capture's numbers are only for information, and aren't settled, since one of its two states isn't counted as stable. At a charge of 0 the defect can capture an electron from the conduction-band bottom, which frees 4.13 eV. The atoms then move, by 8.6 amu^½ Å in mass-weighted distance, and give 4.15 eV to phonons, which is more than that, so it gives off no light. Of that relaxation, 0.29 eV is the correction for the cell's size, mostly for the ions' polarisation beyond it. The motion and its forces are only those within the cell. Any error in HSE06's gap passes into these energies. So this capture's relaxation may include a step from one well to another, which one pair of parabolas doesn't describe, and no phonon energy, Huang–Rhys factor, barrier or width is given. This capture is at the level (0/−1), 1.60 eV above the valence-band top and 4.13 eV below the conduction-band bottom. That isn't among the levels above, since the state at a charge of −1 misses being stable by 0.38 eV where it comes nearest. In that state, with one unpaired electron and 90% of the atoms' spin on two O, it has 7 O at 2.18 to 2.39 Å, where Hf had 7 O at 2.04 to 2.24 Å.", "That near the valence-band top, and at so high a charge, (+2/+1) may not lie in the gap at all, given the error of the correction for the cell's size.", "HSE06 often makes so wide a gap too narrow, by a few tenths of an eV or, in the widest, by over 2 eV, so levels may lie further from one edge or both than is given, and one just inside the true gap may be missed.", "The search can miss holes that are trapped on separate anions, and the hybrid was given a further start for them only where its notes say so, on one choice of atoms. So a state with several holes may lie lower than any here, by some tenths of an eV or more, which would move or add levels on the valence band's side.", "This Ca has no valence electron left to give once the defect's charge is −2, so at 0 and +2 the further holes are on the host's atoms."], "on DD-RSH-CAM": ["Our DFT code then relaxed the perfect cell and six of the defect's structures in DD-RSH-CAM, on the same lattice. The perfect cell's atoms moved by up to 0.02 Å, which gained 0.04 eV, and the defect's structures were given the same moves beforehand. The valence-band top and the gap of 6.84 eV are DD-RSH-CAM's by our DFT code for the crystal's own cell, whose atoms were relaxed likewise, but on a k-mesh and with its symmetry kept. That widened the gap by 0.09 eV. DD-RSH-CAM's share of exact exchange falls from 100% at short range to 22% at long range, which is the inverse of the crystal's electronic permittivity, and is half way between at 0.3 Å. Where a band edge is made of d levels whose shell isn't full, DD-RSH-CAM's gap can be far too wide: by 1 to 3 eV in the monoxides from MnO to NiO (Liu et al., 2020, J. Phys.: Condens. Matter 32, 015502). In our tests it is 0.7 eV too wide in TiO₂, whose shell is empty, and in LiCoO₂, whose cobalt has no moment, it is 6.5 eV where HSE06 gives 4.2.", "At a charge of +2 the last holes include some on the host's atoms, up to 4.7 Å from the guest. Their level of 0.92 eV is hardly deeper, if at all, than that of a hole in the perfect crystal, which we estimate at 1.05 eV. So that charge isn't counted. Whether a charge more positive than +1 is stable isn't known.", "At each structure's end our DFT code searched for a lower electronic state, with the net spin free. The atoms were held in that search, so it can miss a state that is lower only once they have moved. For the states that count it found none more than 0.03 eV lower.", "At a charge of +2 the defect was also relaxed from the structure and spin that it has in HSE06, which gave the state that counts, whose gain on relaxing is from there.", "With r²SCAN, VASP also relaxed the states that are stable or nearly so in a larger supercell, of 144 atoms whose images lie 12.4 Å apart, and corrected them likewise. That changed their energies by +0.05 eV at 0, 0.00 eV at −1 and −0.03 eV at −2. DD-RSH-CAM wasn't run in that cell, and its energies at those charges are given the same changes. Any other charge takes the change of the nearest one that was repeated without a trapped carrier. Where its own hole is spread and not trapped, that state takes the change of the one without it.", "As the Fermi level rises through the gap, the defect's charge seems to go from +2 to +1, then 0, then −2. (+2/+1) isn't settled, and came out 0.92 eV above the valence-band top and 5.92 eV below the conduction-band bottom. (+1/0) lies 1.54 eV above the valence-band top and 5.31 eV below the conduction-band bottom. (0/−2) lies 1.95 eV above the valence-band top and 4.89 eV below the conduction-band bottom. It takes more than one electron at once (negative U), and there the charge −1 lies 0.29 eV higher.", "Counting from the valence-band top, the study from r²SCAN's energies, in HSE06's gap of 5.7 eV, has (0/−1) unsettled at 0.86 eV; (−1/−2) at 1.18 eV. That puts (−1/−2) 4.50 eV below HSE06's conduction-band bottom. That study's energy at a charge of −1 isn't plain r²SCAN's, whose self-interaction tends to spread a carrier. The trapped hole's energy is taken from its orbital, as calculated in the same structure without that carrier.", "At a charge of −2, it has 7 O at 2.19 to 2.40 Å, where Hf had 7 O at 2.04 to 2.25 Å. At a charge of 0, it has 7 O at 2.20 to 2.36 Å, where Hf had 7 O at 2.04 to 2.25 Å, and one O atom has moved 1.1 Å off its site, and two O have formed a bond of 1.43 Å. At a charge of +1, with one unpaired electron and 86% of the atoms' spin on two O, it has 7 O at 2.15 to 2.45 Å, where Hf had 7 O at 2.04 to 2.25 Å, and lies 0.3 Å off the site, and one O atom has moved 1.2 Å off its site, and two O have formed a bond of 1.29 Å. At a charge of +2, it has 7 O at 2.15 to 2.48 Å, where Hf had 7 O at 2.04 to 2.25 Å, and one O atom has moved 1.1 Å off its site, and two O have formed a bond of 1.29 Å.", "The defect's own relaxation in DD-RSH-CAM gained 0.06 eV at +2, 0.41 eV at +1, 0.08 eV at 0, 0.02 eV at −1 and 0.01 eV at −2. With self-interaction taken out, the study in r²SCAN traps a hole 1.18 eV from the valence-band top, at a charge of −1. Methods can differ by half an eV or more on such a carrier, even on one structure.", "The following capture's numbers are only for information, and aren't settled, since one of its two states isn't counted as stable. At a charge of 0 the defect can capture an electron from the conduction-band bottom, which frees 4.60 eV. The atoms then move, by 8.6 amu^½ Å in mass-weighted distance, and give 4.39 eV to phonons, so the emission peaks at 0.21 eV. Of that relaxation, 0.30 eV is the correction for the cell's size, mostly for the ions' polarisation beyond it. The motion and its forces are only those within the cell. Any error in DD-RSH-CAM's gap passes into these energies. So this capture's relaxation may include a step from one well to another, which one pair of parabolas doesn't describe, and no phonon energy, Huang–Rhys factor, barrier or width is given. This capture is at the level (0/−1), 2.24 eV above the valence-band top and 4.60 eV below the conduction-band bottom. That isn't among the levels above, since the state at a charge of −1 misses being stable by 0.29 eV where it comes nearest. In that state, with one unpaired electron and 92% of the atoms' spin on two O, it has 7 O at 2.18 to 2.38 Å, where Hf had 7 O at 2.04 to 2.25 Å.", "The search can miss holes that are trapped on separate anions, and the hybrid was given a further start for them only where its notes say so, on one choice of atoms. So a state with several holes may lie lower than any here, by some tenths of an eV or more, which would move or add levels on the valence band's side.", "This Ca has no valence electron left to give once the defect's charge is −2, so at 0 and +2 the further holes are on the host's atoms."]}, "run_times": ["HSE06 single point, with a search for lower states, in our DFT code (72 atoms): 380 s on 8 vCPUs (AMD EPYC).", "HSE06 relaxation, with a search for lower states, in our DFT code, 6 runs (72 atoms): 234 to 2,311 s each on 8 vCPUs (AMD EPYC).", "HSE06 band edges of the host in our DFT code (12 atoms): 18 s on 16 vCPUs (AMD EPYC).", "HSE06 relaxation of the host's own cell in our DFT code (12 atoms): 77 s on 8 vCPUs (AMD EPYC).", "HSE06 band edges of the host in our DFT code (12 atoms): 34 s on 8 vCPUs (AMD EPYC).", "DD-RSH-CAM single point, with a search for lower states, in our DFT code (72 atoms): 658 s on 8 vCPUs (AMD EPYC).", "DD-RSH-CAM relaxation, with a search for lower states, in our DFT code, 6 runs (72 atoms): 457 to 3,042 s each on 8 vCPUs (AMD EPYC).", "DD-RSH-CAM band edges of the host in our DFT code (12 atoms): 44 s on 16 vCPUs (AMD EPYC).", "DD-RSH-CAM relaxation of the host's own cell in our DFT code (12 atoms): 110 s on 8 vCPUs (AMD EPYC).", "DD-RSH-CAM band edges of the host in our DFT code (12 atoms): 155 s on 8 vCPUs (Intel Xeon).", "DD-RSH-CAM relaxation, with a search for lower states, in our DFT code, 2 runs (72 atoms): 25 to 57 s each on one H200.", "HSE06 relaxation, with a search for lower states, in our DFT code (72 atoms): 19 s on one H200.", "HSE06 single point, with a search for lower states, in our DFT code (72 atoms): 17 s on one H200.", "DD-RSH-CAM single point, with a search for lower states, in our DFT code (72 atoms): 29 s on one H200.", "HSE06 single point of a reference in our DFT code, 2 runs (1 to 2 atoms): 13 to 61 s each on 8 vCPUs (AMD EPYC).", "r²SCAN single point, with a search for lower states, in our DFT code, 4 runs (72 atoms): 46 to 98 s each on 8 vCPUs (AMD EPYC).", "r²SCAN single point of a reference in our DFT code, 2 runs (1 to 2 atoms): 3 to 7 s each on 8 vCPUs (AMD EPYC)."]}